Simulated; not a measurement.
{"formula": "BiCd2ZrO6", "space_group": "R3", "property": "relaxed structure and formation energy", "method": {"name": "r²SCAN", "program": "dft", "known_error": "On oxides and halides in our tests, it missed measured formation enthalpies by 0.07 eV per atom and volumes by 1% on average. Its competing phases and elements may have used any of our builds. Put on one zero, their energies agreed within 0.13 meV per atom in nine of ten, but about one magnetic run in fifty ended in another state."}, "notes": ["A learned potential took the relaxation's first steps, and DFT finished it. No distortion of lower symmetry was looked for, except any that an order of spins or orbitals brings, so the crystal may be unstable against one.", "The values with spin–orbit coupling rest on a further run, with no atom moved and the spins started along c. All the others leave it out. In our tests on four compounds of Pb, formation energies lay 0.12 eV per atom below measured enthalpies on average without the coupling, and 0.03 below with it.", "The hull is built from a list of measured and predicted phases of these elements, in the same method. Most of those were relaxed by a learned potential and then loosely by DFT, which in a few left the potential's cell as it was.", "In our tests the cohesive energies of 22 transition metals missed by 0.4 eV per atom on average, and a compound carries its elements' errors in proportion.", "Without spin–orbit coupling, which lowers free atoms of Tl, Pb, Bi and Po, the cohesive energy is too high.", "The states at the Fermi level are averaged over about 0.1 eV.", "A label such as Cd1 counts that element's sites, in the structure's order.", "Our list of phases has no other structure of this formula, so none was compared.", "Without a U, r²SCAN can turn an insulating oxide or halide with moments into a metal.", "r²SCAN can give a metal moments that are too large, or that the real one lacks, and can choose the wrong order."], "caution": "Some of these results are doubtful; see the notes after them.", "structure": {"cell": {"a": 5.675, "c": 14.792}, "sites": [["Bi", "3a", 0, 0, 0], ["Cd", "3a", 0, 0, 0.2229], ["Cd", "3a", 0, 0, 0.722], ["Zr", "3a", 0, 0, 0.5005], ["O", "9b", 0.008, 0.6268, 0.7679], ["O", "9b", 0.0231, 0.2981, 0.5978]], "relaxed_in": "r²SCAN", "before_relaxation": {"source": "a calculated one from the Alexandria database", "space_group": "R3", "cell": {"a": 5.745, "c": 15.045}, "sites": [["Bi", "3a", 0, 0, 0], ["Cd", "3a", 0, 0, 0.222], ["Cd", "3a", 0, 0, 0.72], ["Zr", "3a", 0, 0, 0.4998], ["O", "9b", 0.0057, 0.6257, 0.7656], ["O", "9b", 0.0256, 0.3003, 0.5953]]}}, "values": {"formation_energy_eV_per_atom": -1.886, "energy_above_hull_meV_per_atom": 75, "cohesive_energy_eV_per_atom": 4.6, "band_gap_eV": 0.0, "states_at_fermi_level_per_eV_per_atom": 0.17, "unenhanced_sommerfeld_coefficient_mJ_per_K2_per_mol_of_atoms": 0.39, "density_g_per_cm3": 7.5, "volume_Å3_per_atom": 13.75, "magnetic_order": "ferromagnetic", "kind_of_order_is_decided_in_this_method": false, "net_moment_μB_per_formula_unit": 0.87, "formation_energy_with_spin_orbit_eV_per_atom": -1.835, "band_gap_with_spin_orbit_eV": 0.0, "states_at_fermi_level_with_spin_orbit_per_eV_per_atom": 0.17, "dimensions_of_bonding": 3, "is_polar": true, "nearest_neighbours_Å": {"Zr–O": 2.06, "Bi–O": 2.2, "Cd–O": 2.22}, "neighbours": {"Bi": "6 O (3 at 2.20 and 3 at 2.30 Å) [BiO₆ octahedron, angles 82 to 100°]", "Cd1": "6 O (3 at 2.22 and 3 at 2.51 Å) [CdO₆ octahedron, uneven bonds, angles 74 to 113°]", "Cd2": "6 O (3 at 2.25 and 3 at 2.46 Å) [CdO₆ octahedron, angles 70 to 111°]", "Zr": "6 O (3 at 2.06 and 3 at 2.17 Å) [ZrO₆ octahedron, angles 81 to 99°]", "O1": "1 Zr at 2.06 Å, 2 Cd at 2.25 and 2.51 Å and 1 Bi at 2.30 Å", "O2": "1 Zr at 2.17 Å, 1 Bi at 2.20 Å and 2 Cd at 2.22 and 2.46 Å"}, "shortest_distances_of_other_pairs_Å": {"Cd–Zr": 3.28, "Bi–Cd": 3.3}, "lowest_mixture_of_other_formulas": [{"formula": "Bi2Cd4O9", "space_group": "P-3c1", "share_of_atoms": 0.375, "formation_energy_eV_per_atom": -1.134, "structure_is_from": "Alexandria"}, {"formula": "ZrO2", "space_group": "P2_1/c", "share_of_atoms": 0.3, "formation_energy_eV_per_atom": -3.742, "structure_is_from": "the Materials Project"}, {"formula": "Bi2CdO4", "space_group": "I4_1/amd", "share_of_atoms": 0.175, "formation_energy_eV_per_atom": -1.282, "structure_is_from": "the Materials Project"}, {"formula": "CdO", "space_group": "Fm-3m", "share_of_atoms": 0.15, "formation_energy_eV_per_atom": -1.257, "structure_is_from": "the Materials Project"}], "energy_above_that_mixture_meV_per_atom": 75}, "notes_on_the_results": {"notes": ["Through its 6 O, Bi shares a face with 1 Cd, edges with 3 Cd, and corners with 3 Cd and 6 Zr. Through its 6 O, Cd1 shares a face with 1 Bi, edges with 3 Zr, and corners with 3 Bi and 6 Cd (Cd–O–Cd 120 to 122°). Through its 6 O, Cd2 shares a face with 1 Zr, edges with 3 Bi, and corners with 6 Cd (Cd–O–Cd 120 to 122°) and 3 Zr. Through its 6 O, Zr shares a face with 1 Cd, edges with 3 Cd, and corners with 6 Bi and 3 Cd.", "The formation energy is relative to rhombohedral Bi, hcp Cd, ω-Zr (lower in r²SCAN than its usual form) and O₂ molecules.", "The magnetic order is undecided, since no order with opposed spins was tried.", "It has no gap, as the valence and conduction bands overlap, by at least 0.43 eV.", "With spin–orbit coupling it has no gap, as the valence and conduction bands, of both spins together, overlap by at least 0.42 eV. Without it there is none, as they overlap by at least 0.43 eV. The two overlaps come from different k-points, so a change in them needn't all be the coupling's.", "By the formula's charges, its Bi has a partly filled s shell, so in the real crystal those ions may split into two valences, and have no moments. In our tests the lowest forms of BaBiO₃, SrBiO₃ and BiO₂ had two Bi sites and no moments."]}, "run_times": {"relaxation_and_ground_state": ["The learned potential PET-MAD, first guess at the structure, which DFT may not use (10 atoms): 12 s on 4 vCPUs (Intel Xeon).", "r²SCAN single point, 4 runs (10 atoms): from 9 s (5×5×5 k-mesh, light settings) to 19 s (5×5×5 k-mesh, spin-polarised, light settings) on 4 vCPUs (Intel Xeon), summing to 52 s.", "r²SCAN single point, 2 runs (10 atoms, 9×9×9 k-mesh): 9 s and 28 s (spin-polarised) on 16 vCPUs (Intel Xeon).", "r²SCAN relaxation, 2 runs (10 atoms, 7×7×7 k-mesh, 6 steps): 18 s and 32 s (spin-polarised) on 16 vCPUs (Intel Xeon).", "r²SCAN single point with band energies, 4 runs (10 atoms, 9×9×9 k-mesh, spin-polarised): from 24 s (bands at 10 k-points) to 78 s (bands at 980 k-points) on 16 vCPUs (Intel Xeon), summing to 3.0 min.", "r²SCAN single point with density of states (10 atoms, 5×5×5 k-mesh, 10×10×10 k-mesh for the density of states, spin-polarised): 19 s on 16 vCPUs (Intel Xeon).", "r²SCAN+SOC single point with density of states (10 atoms, 5×5×5 k-mesh, 10×10×10 k-mesh for the density of states): 78 s on 16 vCPUs (Intel Xeon).", "r²SCAN+SOC single point with band energies (10 atoms, 5×5×5 k-mesh, bands at 17 k-points): 24 s on 16 vCPUs (Intel Xeon).", "Together these used 1.8 vCPU-hours."]}}